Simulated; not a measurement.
{"formula": "MgS", "space_group": "F-43m", "property": "orbital make-up of the electronic states", "method": {"name": "r²SCAN, with Löwdin's projections of the states", "program": "our DFT code", "known_error": "In our tests on 61 crystals, our DFT code and VASP agreed within 0.05 eV on a centre and 1 point on a share nine times in ten, but another choice of orbitals often changes a share by 10 to 60% of itself, and typically moves a centre by 0.1 eV, or by 0.3 for an early metal's d and 0.7 for a metal's p."}, "notes": ["Our DFT code projects the states on free atoms' orbitals, made orthogonal by Löwdin's method, and our own script averages over energy, so counts and shares are approximate.", "A shell's centre is the mean energy of the middle 80% of its filled states, over all its element's atoms, and its marks are the means around their 10% and 90% points. Its count includes its share of the bonds, so a formally empty shell has one too.", "Energies are from the valence-band top, and states are counted down to −17 eV. A shell may have gaps between its marks, so its centre is a mean and needn't be a level. Weight in a distant band can pull a mark far out, and the centre too.", "The shares of the highest filled and the lowest empty state are means over any states that are degenerate with them. Those within 0.3 eV can differ, since a flatter band nearby can outweigh that state.", "The remaining notes are on the crystal's structure and ground state.", "The gap in r²SCAN is typically 20 to 30% too narrow, by our tests."], "caution": "Some of these results are doubtful; see the notes after them.", "structure": {"cell": {"a": 5.663}, "sites": [["Mg", "4a", 0, 0, 0], ["S", "4c", 0.25, 0.25, 0.25]], "relaxed_in": "r²SCAN", "starting_structure": "a calculated one from the Open Quantum Materials Database"}, "values": {"filled_shells": {"S 3p": {"electrons_per_atom": 5.5, "centre_eV": -1.24, "lower_mark_eV": -2.6, "upper_mark_eV": -0.3}}, "shares_within_0.3_eV_of_the_valence_band_top_percent": {"S 3p": 98, "the rest": 2}, "shares_within_0.3_eV_of_the_conduction_band_bottom_percent": {"S 3p": 2, "the rest": 98}, "shares_of_the_highest_filled_state_percent": {"S 3p": 98, "the rest": 2}, "shares_of_the_lowest_empty_state_percent": {"the rest": 100}}, "ground_state": {"method": "r²SCAN", "program": "our DFT code", "energy_above_hull_meV_per_atom": 31, "magnetic_order": "none"}, "notes_on_the_results": {"notes": ["The rest of the states lies in shells that aren't named, such as most elements' outer s, or in no orbital, as between the atoms. At the conduction-band bottom it is so large that the named shells are a poor description. Most metals' empty p shells aren't projected on, so their neighbours' counts and shares take in part of that weight.", "The remaining notes are on the crystal's structure and ground state.", "The crystal lies 31 meV per atom above another structure of this formula, a measured one (COD 9008672) in space group Fm-3m."]}, "run_times": {"this_property": ["Our DFT code, r²SCAN single point with density of states (2 atoms, 8×8×8 k-mesh, 17×17×17 k-mesh for the density of states): 8 s on 4 vCPUs (Intel Xeon)."]}}